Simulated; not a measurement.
{"formula": "PtAuSb", "space_group": "C2/m", "property": "plasma frequency and Fermi velocity", "method": {"name": "r²SCAN", "program": "The DFT code and BoltzTraP2 26.3.1", "known_error": "In our tests on 28 metals, its plasma frequencies missed the measured ones by 13% in the median and were mostly too high, most of all in the magnets Fe and FeSn, at 1.7 and 2.6 times the measured."}, "notes": ["BoltzTraP2 interpolated the bands from 1405 irreducible k-points. The sums over the Fermi surface are at 300 K, without spin–orbit coupling. The plasma frequency is Drude's, unscreened. All electrons are taken to have one mean free path λ, which isn't calculated. Correlations that make electrons heavier are left out."], "structure": {"cell": {"a": 12.039, "b": 3.81, "c": 5.449, "beta": 109.5}, "sites": [["Pt", "4i", 0.1399, 0, 0.1721], ["Au", "4i", 0.4775, 0, 0.2375], ["Sb", "4i", 0.1931, 0, 0.6967]], "relaxed_in": "r²SCAN", "starting_structure": "a calculated one from the Alexandria database"}, "values": {"plasma_frequency_eV": 5.8, "rms_fermi_velocity_1e5_m_per_s": 8.14, "resistivity_times_mean_free_path_1e-16_ohm_m2": 12.7, "lowest_plasma_frequency_eV": 5.16, "highest_plasma_frequency_eV": 6.48, "resistivity_times_mean_free_path_along_best_axis_1e-16_ohm_m2": 10.5, "resistivity_times_mean_free_path_along_worst_axis_1e-16_ohm_m2": 15.1}, "ground_state": {"method": "r²SCAN", "program": "dft", "energy_above_hull_meV_per_atom": 112, "magnetic_order": "none"}, "notes_on_the_results": {"notes": ["The plasma frequency is 6.48 eV along b, 5.70 at 8° from [10−1] and 5.16 at 29° from the normal to the ab plane, with a root mean square of 5.80. On their own k-mesh, these sums have 0.38 states per eV and atom at the Fermi level.", "The resistivity times λ is 10.5 × 10⁻¹⁶ Ω m² along b, 13.2 at 19° from [10−1] and 15.1 at 24° from [101], with a harmonic mean of 12.7."]}, "run_times": {"this_property": ["r²SCAN single point with band energies, 5 runs (6 atoms, 420 k-points): from 13 s (bands at 195 k-points) to 32 s (bands at 1,405 k-points) on 16 vCPUs (Intel Xeon), summing to 98 s.", "BoltzTraP2, band interpolation and Boltzmann transport, 3 runs (6 atoms, 5 bands): from 8 s (195 irreducible k-points) to 14 s (1,405 irreducible k-points) on 4 vCPUs (AMD EPYC), summing to 31 s.", "Together these used 28 vCPU-minutes."]}}